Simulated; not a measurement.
{"formula": "CaTiO3", "space_group": "Pnma", "property": "point defect", "of": {"defect": "La on Ca's site"}, "method": {"name": "HSE06 supercell at one k-point, with the atoms held where r²SCAN left them after a search in PBEsol, and corrected for its size", "program": "VASP 6.6.1, with our DFT code for the band gap and the permittivities, and pydefect 0.10.1 for the correction", "known_error": "Twenty donors' levels were 0.13 eV from measured ones on average, but the eight deeper than 0.1 eV were 0.3 off and the worst 1.2."}, "notes": ["Charges from +2 to −1 were calculated, in a supercell of 80 atoms whose images lie 10.7 Å apart. There, at one mean-value k-point, away from Γ, VASP relaxed ten defect structures with PBEsol, and then, with r²SCAN, the best at each charge that the defect held. A relaxation stops, often at its first step in the second functional, once it is predicted to gain under 4 meV more in the first or 8 meV in the second, and that gain is counted. One that runs out of steps may have up to 50 meV left. The size correction (after Kumagai and Oba) uses a static permittivity taken as over 200. In our DFT code's perturbation theory with r²SCAN a polar vibration is imaginary, at 34i cm⁻¹, so the crystal has no static permittivity of its own, and that vibration is taken as real and very soft.", "Only the nearest neighbours are listed, so longer bonds may be left out.", "A shallow level's depth isn't the hybrid's own, since the model takes its mass and permittivity from the study in r²SCAN. In such a compound of Ti, HSE06's gap may be too wide as well as too narrow, and the levels' depths err with it.", "The remaining notes are on the crystal's structure and ground state.", "The gap in r²SCAN is typically 20 to 30% too narrow, by our tests."], "caution": "Some of these results are doubtful; see the notes after them.", "values": {"host_band_gap_eV": 3.92, "stable_charges": [1, 0], "further_charges_may_be_stable": true, "transition_levels": [{"charges": "+1/0", "above_valence_band_eV": 3.92, "below_conduction_band_eV": 0.0, "kind": "shallow donor"}]}, "structure": {"cell": {"a": 5.451, "b": 7.624, "c": 5.362}, "sites": [["Ca", "4c", 0.042, 0.25, 0.4913], ["Ti", "4a", 0, 0, 0], ["O", "4c", 0.481, 0.25, 0.5768], ["O", "8d", 0.21, 0.5403, 0.7094]], "relaxed_in": "r²SCAN", "starting_structure": "a measured one from the Crystallography Open Database"}, "ground_state": {"method": "r²SCAN", "program": "our DFT code", "energy_above_hull_meV_per_atom": 0, "magnetic_order": "none"}, "notes_on_the_results": {"notes": ["By its imaginary polar vibration the perfect crystal would distort at 0 K, and these numbers are for the undistorted form.", "VASP then ran HSE06 on two of the defect's structures and on the perfect cell, with the atoms held. Those are the states that were stable in r²SCAN or might become so, and the hybrid hasn't tested any other charge. The valence-band top is the perfect cell's highest level, moved by r²SCAN's step from its k-point to the true top, and the gap of 3.9 eV is HSE06's by our DFT code.", "As the Fermi level rises through the gap, the defect's charge goes from +1 to 0. (+1/0) is shallow: no deeper state of its electron was found, and a hydrogen-like model with a calculated band mass of 0.87 free-electron masses binds it by under 0.01 eV. No negative state was found to be stable in the gap.", "Counting from the valence-band top, the study from r²SCAN's energies, in the same gap, has (+1/0) shallow, under 0.01 eV from the conduction-band bottom by a hydrogen-like model.", "At a charge of +1, it has 8 O at 2.38 to 2.67 Å, where Ca had 8 O at 2.34 to 2.67 Å.", "In HSE06 some of the charge is in a band at a charge of 0, so that state is left out.", "Where La has a partly filled d or f shell, its levels are less sure, since its structures and spins are r²SCAN's, and a hybrid too can misplace such a shell. At a charge of −1 the extra electrons spread widely from each of the search's usual starting structures that settled in PBEsol, whose conduction band lies too low. So four distorted starting structures were relaxed again at a k-point where that band lies 0.23 eV higher. None gave a settled structure with those electrons localised in the gap. A DX centre isn't ruled out.", "These further numbers aren't settled. A state at a charge of 0 isn't counted, since some of the charge is in a band. If it is counted, then by HSE06's own states, at +1 and 0, (+1/0) lies 0.07 eV inside the conduction band. The energy of so spread an electron depends on the cell. At its one k-point, the perfect crystal's lowest empty level lies 0.22 eV above the conduction-band bottom, and the electron gains up to 0.15 eV by exchange with itself."]}, "run_times": {"this_property": ["Our DFT code, r²SCAN single point (20 atoms, 36 k-points): 8 s on 4 vCPUs (AMD EPYC).", "Our DFT code, HSE06 single point with band energies (20 atoms, 54 k-points, bands at 3 k-points): 67 s on 16 vCPUs (AMD EPYC).", "Our DFT code, r²SCAN single point with band energies (20 atoms, 96 k-points, bands at 4 k-points): 17 s on 4 vCPUs (AMD EPYC).", "Our DFT code, r²SCAN DFPT Γ-point phonons, permittivity and Born charges with their ground state (20 atoms, 72 k-points, further k-points of its own for the field's response): 75 s on 16 vCPUs (AMD EPYC).", "Our DFT code, r²SCAN DFPT Γ-point phonons with their ground state (20 atoms, 280 k-points): 2.1 min on 16 vCPUs (AMD EPYC).", "pydefect, finite-size charge corrections, 13 runs: 1 to 3 s each on 4 vCPUs, summing to 27 s.", "Its runs, timed or not, include those on the perfect crystal, and the semilocal search for the defect's structures."]}}